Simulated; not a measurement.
{"what": "The passage of one Re atom through monolayer 1H-MoSe₂ with two Se vacancies, one in each face and as close as they can be.", "series": ["Metals through monolayer 1H-MoSe₂ with two Se vacancies, one in each face and as close as they can be (the metal changes)", "Re through openings in monolayer 1H-MoSe₂ (the opening changes)", "Re through sheets with two chalcogen vacancies, one in each face and as close as they can be (the sheet changes)"], "method": "Plane-wave PAW DFT in our DFT code, with a smooth cutoff about 450 eV, Gaussian smearing of 0.01 eV, a dipole correction and a search for lower electronic states at each minimum and top. Structures, and every value that names no other method, are from r²SCAN+rVV10 on Γ alone, at its own lattice constant. The values of HSE06+rVV10, rev-vdW-DF2, RPBE are single points at those structures, and not their own minima or saddles. HSE06's rVV10 has our DFT code's own fitted damping. RPBE has no dispersion. Each value under energies includes the change that r²SCAN+rVV10 gave on a Γ-centred 3×3 k-mesh. The periodic cell is neutral, with one guest, and the sheet free-standing, with no substrate, metal film or field. Energies are static, with no zero-point or thermal terms, and with collinear spin and no spin–orbit coupling.", "search": "The learned potential PET-MAD-S 1.6 proposed the structures: it dropped the atom on up to ten spots of each face (or of one, where they're alike) and put it at 16 random places in the sheet, all within 2.5 Å of the defect's middle, and relaxed 14 ways through, of which 2 had their minima relaxed in DFT. The minima and tops given here were then relaxed in r²SCAN+rVV10, with every atom free and the cell fixed, the tops by a climbing elastic band. The atom was also dropped into the widest channel in r²SCAN+rVV10 itself. The path is the lowest over all those hops, which may be joined through copies by symmetry. Hops that looked far lower than the highest weren't climbed. No search was made for a path on which one of the sheet's atoms goes on in the guest's place, so a lower route may exist. Bands were split at their relaxed dips, which then count as stops. The landings and the path were chosen on the coarser k-mesh. In choosing the deepest minimum, one more within 0.15 eV of the lowest was also compared on the finer one.", "lab_check": "The barriers are unchecked, as we found no measured one for a metal's passage through a known opening. Against related measurements, mostly on supported sheets or bulk crystals, r²SCAN+rVV10 missed two of our marks. Taking a top under the free atom's energy plus 0.3 eV as passable, it gave 4 of 5 reported outcomes (3 of them inferred with DFT's help), but not the only one that was blocked, Au at bilayer silica. For K on graphene it gave a binding 46% (0.46 eV) stronger, and a height just over 7% lower, than those on graphite, against marks of 25% and 7%. It met our marks on 6 bond lengths in graphene's holes (1.2% off on average; 4 are EXAFS fits of N-doped carbon powders) and on adatoms' sites and magnetism (5 of 6 right, but not Co's site).", "known_errors": "The search can miss a lower path or minimum. A second one, with other random starts and twice the effort, moved 5 of 58 random cases' barriers by over 0.1 eV: one down by 0.4 eV (53%), and four up by 8 to 14%. Another learned potential led DFT to a barrier over 0.1 eV lower in 2 of 27 (by 4 to 5%), and to such a deeper minimum in 1 of 28 (by 7% of its binding). Cells about twice as large moved 10 barriers by 0.05 eV on average (1.5% of their mean, but 45% of the smallest), and their binding energies by up to 7%, though the cases that depend most on the k-mesh weren't among them. In 4 cases VASP, on the same structures, differed by up to 0.02 eV in the barrier (at most 8%) and up to 0.13 eV in the binding energy (29% of that one).", "definitions": "A minimum counts if the guest has pulled none of the sheet's atoms from its place and lies within 3.3 Å of the defect's axis, or else only where no other was found. A landing is the lowest such one that an atom dropped from that side relaxed into, which can lie within the sheet, or at which the proposed paths stopped at over 2.2 Å from the middle on that side, if the way from there has the same top. A barrier is the path's top over that landing, so it leaves out the energy to get away again afterwards. The binding energy is the free atom's and the empty sheet's, less that of the deepest minimum that counts, which needn't lie on the path. A height is over the sheet's middle plane, as that lies about the atom. The solid metal is hcp Re. Where the atom slides on from such a landing, over humps of under 0.1 eV, to a minimum that still lies over 0.2 Å on its side, that is the landing instead.", "empty_sheet": {"cell": "Mo27Se52", "unstrained_lattice_constant_A": 3.304, "faces_are_alike": true, "widest_straight_channel_radius_to_the_nuclei_A": 1.78, "cell_moment_muB": {"r²SCAN+rVV10": 0.0, "HSE06+rVV10": 0.0, "rev-vdW-DF2": 0.0, "RPBE": 0.0}, "highest_filled_and_lowest_empty_level_from_the_upper_vacuum_eV": {"r²SCAN+rVV10": [-5.6, -4.43], "HSE06+rVV10": [-5.84, -4.25]}, "about": "This is the lowest form that was found from starts near the plain cut. One whose atoms have hopped to other sites could be lower.", "largest_move_as_the_opening_relaxed_A": 0.28}, "free_atom_moment_muB": {"r²SCAN+rVV10": 5.0, "HSE06+rVV10": 5.0, "rev-vdW-DF2": 5.0, "RPBE": 5.0}, "outcome": "From above the atom can stop at a height of 1.4 Å, but a way that never rises more than 0.1 eV above that leads on to a minimum that is 0.11 eV lower, in r²SCAN+rVV10 on the coarser k-mesh. So that minimum is taken as the landing.", "energies": {"barrier_from_above_eV": {"r²SCAN+rVV10": 1.35, "HSE06+rVV10": 1.29, "rev-vdW-DF2": 1.25, "RPBE": 1.39}, "binding_energy_eV": {"r²SCAN+rVV10": 5.03, "HSE06+rVV10": 4.96, "rev-vdW-DF2": 5.17, "RPBE": 4.0}, "top_over_the_free_atom_eV": {"r²SCAN+rVV10": -3.68, "HSE06+rVV10": -3.67, "rev-vdW-DF2": -3.92, "RPBE": -2.61}, "deepest_minimum_over_the_solid_metal_eV": {"r²SCAN+rVV10": 2.93}, "top_over_the_solid_metal_eV": {"r²SCAN+rVV10": 4.28}}, "agreement": {"barrier_from_above": "The 4 functionals span 0.14 eV (10% of r²SCAN+rVV10's value), and agree on the sign.", "binding_energy": "The 4 functionals span 1.17 eV (23% of r²SCAN+rVV10's value), and agree on the sign.", "top_over_the_free_atom": "The 4 functionals span 1.31 eV (36% of r²SCAN+rVV10's value), and agree on the sign."}, "rates": {"about": "log₁₀ of the passages a second of an atom at the upper landing, by Arrhenius's law with an assumed, and not calculated, attempt frequency of 10¹³ per second. It leaves out getting away on the far side, and the atom's leaving by easier ways.", "at_100_C": {"r²SCAN+rVV10": -5.2, "HSE06+rVV10": -4.4, "rev-vdW-DF2": -3.9, "RPBE": -5.8, "spread_in_decades": 1.9}, "at_400_C": {"r²SCAN+rVV10": 2.9, "HSE06+rVV10": 3.3, "rev-vdW-DF2": 3.6, "RPBE": 2.6, "spread_in_decades": 1.0}}, "landing_from_above": {"height_A": 1.31, "nearest_neighbours_A": {"Mo": [2.36, 2.36, 2.49], "Se": [2.79, 2.79]}, "guest_hirshfeld_moment_muB": 0.43, "guest_bader_charge_e": -0.16, "sheet_bonds_opened": ["Mo–Mo from 2.82 to 3.76 Å"], "largest_move_of_a_sheet_atom_A": 0.47, "cell_moment_muB": {"r²SCAN+rVV10": 1.0, "HSE06+rVV10": 1.0, "rev-vdW-DF2": 1.0, "RPBE": 1.0}, "highest_filled_and_lowest_empty_level_from_the_upper_vacuum_eV": {"r²SCAN+rVV10": [-4.88, -4.31], "HSE06+rVV10": [-5.22, -4.16]}}, "top_of_the_path": {"height_A": 0.11, "nearest_neighbours_A": {"Mo": [2.24, 2.24, 2.66, 2.81], "Se": [2.84, 2.84]}, "guest_hirshfeld_moment_muB": 0.4, "guest_bader_charge_e": -0.25, "sheet_bonds_opened": ["Mo–Mo from 2.82 to 4.46 Å", "Mo–Mo from 2.82 to 3.33 Å", "Mo–Mo from 2.82 to 3.33 Å"], "largest_move_of_a_sheet_atom_A": 0.82, "cell_moment_muB": {"r²SCAN+rVV10": 1.0, "HSE06+rVV10": 1.0, "rev-vdW-DF2": 1.0, "RPBE": 1.0}, "highest_filled_and_lowest_empty_level_from_the_upper_vacuum_eV": {"r²SCAN+rVV10": [-4.95, -4.63], "HSE06+rVV10": [-5.26, -4.53]}, "energy_of_bending_the_sheet_alone_eV": 3.35}, "path": {"about": "From above to below, in r²SCAN+rVV10, without the finer mesh. Energies count from the landing from above, and the images' include the smearing's entropy.", "steps": [{"minimum_eV": 0.0, "height_A": 1.31, "nearest_neighbours_A": {"Mo": [2.36, 2.36, 2.49], "Se": [2.79, 2.79]}}, {"hop": "climbed", "top_eV": 1.37, "images_height_A": [1.32, 0.84, 0.11, -0.56, -1.31], "images_eV": [0.0, 0.72, 1.37, 0.91, 0.0], "images_cell_moment_muB": [1.0, 1.0, 1.0, 1.0, 1.0]}, {"minimum_eV": 0.0, "height_A": -1.31, "nearest_neighbours_A": {"Mo": [2.36, 2.36, 2.49], "Se": [2.79, 2.79]}}], "crosses_this_far_from_the_axis_A": 1.0, "higher_paths_tops_eV": [1.41]}, "structures": {"about": "Cartesian positions in Å, from r²SCAN+rVV10, of the guest and of 24 of the sheet's atoms about its way.", "cell": [[14.866, 8.583, 0.0], [-14.866, 8.583, 0.0], [0.0, 0.0, 17.0]], "empty": ["Mo 3.24 -1.87 0.00", "Mo 1.41 0.81 0.00", "Se 3.15 0.02 1.65", "Se 3.15 0.02 -1.65", "Mo 4.89 0.96 0.00", "Mo -1.41 0.81 0.00", "Mo -3.28 3.76 0.00", "Se -1.59 2.72 1.65", "Se -1.59 2.72 -1.65", "Mo 0.00 3.74 0.00", "Se 1.59 2.72 1.65", "Se 1.59 2.72 -1.65", "Se 0.00 5.68 1.65", "Se 0.00 5.68 -1.65", "Mo 3.28 3.76 0.00", "Mo -3.24 -1.87 0.00", "Se -1.56 -2.74 1.65", "Se -1.56 -2.74 -1.65", "Mo 0.00 -1.63 0.00", "Se 1.56 -2.74 1.65", "Se 1.56 -2.74 -1.65", "Mo -4.89 0.96 0.00", "Se -3.15 0.02 1.65", "Se -3.15 0.02 -1.65"], "landing_from_above": ["Re 0.00 0.50 1.32", "Mo 3.36 -1.86 0.01", "Mo 1.88 0.83 -0.07", "Se 3.41 0.00 1.68", "Se 3.42 -0.09 -1.81", "Mo 5.01 0.92 -0.06", "Mo -1.88 0.83 -0.07", "Mo -3.30 3.77 -0.01", "Se -1.65 2.73 1.67", "Se -1.63 2.78 -1.65", "Mo 0.00 3.82 0.03", "Se 1.65 2.73 1.67", "Se 1.63 2.78 -1.65", "Se 0.00 5.72 1.70", "Se 0.00 5.70 -1.64", "Mo 3.30 3.77 -0.01", "Mo -3.36 -1.86 0.01", "Se -1.66 -2.76 1.73", "Se -1.59 -2.69 -1.57", "Mo 0.00 -1.72 0.19", "Se 1.66 -2.76 1.73", "Se 1.59 -2.69 -1.57", "Mo -5.01 0.92 -0.06", "Se -3.41 0.00 1.68", "Se -3.42 -0.09 -1.81"], "top_of_the_path": ["Re 0.00 1.03 0.12", "Mo 3.39 -1.86 0.00", "Mo 2.23 0.85 0.00", "Se 3.57 -0.09 1.81", "Se 3.55 -0.09 -1.81", "Mo 5.11 0.89 0.00", "Mo -2.23 0.85 0.00", "Mo -3.31 3.80 0.00", "Se -1.66 2.73 1.68", "Se -1.67 2.74 -1.63", "Mo 0.00 3.84 0.01", "Se 1.66 2.73 1.68", "Se 1.67 2.75 -1.63", "Se 0.00 5.71 1.68", "Se 0.00 5.71 -1.68", "Mo 3.31 3.80 0.00", "Mo -3.39 -1.86 0.00", "Se -1.61 -2.68 1.63", "Se -1.60 -2.67 -1.62", "Mo 0.00 -1.62 0.01", "Se 1.61 -2.68 1.63", "Se 1.60 -2.67 -1.62", "Mo -5.11 0.89 0.00", "Se -3.57 -0.09 1.81", "Se -3.55 -0.09 -1.82"]}, "run_times": ["relaxation with r²SCAN+rVV10 in our DFT code (3 atoms): 7 s on 8 vCPUs (AMD EPYC).", "starting structures, relaxed by the learned potential PET-MAD-S 1.6 (79 atoms): 41 s on 4 vCPUs (AMD EPYC).", "r²SCAN+rVV10 relaxations in our DFT code, with searches for lower electronic states, 20 runs (79 to 80 atoms): 153 to 3,223 s each on 16 vCPUs (AMD EPYC, Intel Xeon).", "a search for resting places and paths, by the learned potential PET-MAD-S 1.6 (80 atoms): 1,577 s on 8 vCPUs (AMD EPYC).", "r²SCAN+rVV10 climbing elastic band in our DFT code, with a search for lower electronic states at its top, 3 runs (80 atoms): 2,246 to 13,239 s each on 16 vCPUs (Intel Xeon).", "single points in our DFT code, with searches for lower electronic states, by r²SCAN+rVV10, rev-vdW-DF2, RPBE, 5 runs (1 to 80 atoms): 41 to 2,265 s each on 16 vCPUs (AMD EPYC, Intel Xeon).", "HSE06+rVV10 single point in our DFT code, started from r²SCAN+rVV10's, with searches for lower electronic states, 2 runs (80 atoms): 49 to 61 s each on one H100.", "single points in our DFT code, with searches for lower electronic states, by r²SCAN+rVV10 (79 atoms): 462 s on 16 vCPUs (Intel Xeon).", "HSE06+rVV10 single point in our DFT code, started from r²SCAN+rVV10's, with searches for lower electronic states, 2 runs (1 to 79 atoms): 19 to 49 s each on one H200.", "r²SCAN+rVV10 relaxation of the solid metal in our DFT code (2 atoms): 11 s on 8 vCPUs (AMD EPYC)."]}